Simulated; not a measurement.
{"formula": "Sr2Pd2Cu15", "space_group": "R-3m", "property": "relaxed structure and formation energy", "method": {"name": "r²SCAN", "program": "dft", "known_error": "On alloys and other crystals with few anions or none in our tests, it missed measured formation enthalpies by 0.05 eV per atom and volumes by 1.5% on average. Its competing phases and elements may have used any of our builds. Put on one zero, their energies agreed within 0.13 meV per atom in nine of ten, but about one magnetic run in fifty ended in another state."}, "notes": ["A learned potential took the relaxation's first steps, and DFT finished it. No distortion of lower symmetry was looked for, except any that an order of spins or orbitals brings, so the crystal may be unstable against one.", "The hull is built from a list of measured and predicted phases of these elements, in the same method. Most of those were relaxed by a learned potential and then loosely by DFT, which in a few left the potential's cell as it was.", "In our tests the cohesive energies of 22 transition metals missed by 0.4 eV per atom on average, and a compound carries its elements' errors in proportion.", "The states at the Fermi level are averaged over about 0.1 eV.", "A label such as Cu1 counts that element's sites, in the structure's order.", "The formation energy is relative to fcc Sr (ferromagnetic in r²SCAN, unlike the real metal; the moments lower that metal by about 8 meV per Sr atom), fcc Pd (ferromagnetic in r²SCAN, unlike the real metal; the moments lower that metal by about 10 meV per Pd atom) and fcc Cu.", "Our list of phases has no other structure of this formula, so none was compared."], "values": {"formation_energy_eV_per_atom": -0.085, "energy_above_hull_meV_per_atom": 44, "cohesive_energy_eV_per_atom": 3.78, "band_gap_eV": 0.0, "states_at_fermi_level_per_eV_per_atom": 0.31, "unenhanced_sommerfeld_coefficient_mJ_per_K2_per_mol_of_atoms": 0.74, "density_g_per_cm3": 8.17, "volume_Å3_per_atom": 14.35, "magnetic_order": "none", "dimensions_of_bonding": 3, "is_polar": false, "nearest_neighbours_Å": {"Cu–Cu": 2.45, "Pd–Pd": 2.59, "Sr–Pd": 2.97}, "neighbours": {"Sr": "1 Pd at 2.97 Å and 18 Cu at 3.12 to 3.34 Å", "Pd": "1 Pd at 2.59 Å, 12 Cu (3 at 2.63, 3 at 2.65 and 6 at 2.83 Å) and 1 Sr at 2.97 Å", "Cu1": "8 Cu (4 at 2.45 and 4 at 2.51 Å), 2 Pd at 2.63 Å and 2 Sr at 3.34 Å [icosahedron]", "Cu2": "8 Cu at 2.45 to 2.67 Å, 2 Pd at 2.83 Å and 2 Sr at 3.12 Å [distorted icosahedron]", "Cu3": "8 Cu (2 at 2.51, 4 at 2.56 and 2 at 2.67 Å), 1 Pd at 2.65 Å and 3 Sr (1 at 3.13, 1 at 3.23 and 1 at 3.29 Å) [distorted icosahedron]"}, "shortest_distances_of_other_pairs_Å": {"Sr–Sr": 3.91}, "lowest_mixture_of_other_formulas": [{"formula": "SrCu13", "space_group": "Fm-3c", "share_of_atoms": 0.491, "formation_energy_eV_per_atom": -0.031, "structure_is_by_analogy": true}, {"formula": "Cu", "share_of_atoms": 0.298}, {"formula": "Sr2Pd3Cu", "space_group": "R-3m", "share_of_atoms": 0.21, "formation_energy_eV_per_atom": -0.538, "structure_is_by_analogy": true}], "energy_above_that_mixture_meV_per_atom": 44}, "structure": {"cell": {"a": 8.713, "c": 12.443}, "sites": [["Sr", "6c", 0, 0, 0.3429], ["Pd", "6c", 0, 0, 0.1042], ["Cu", "9d", 0.5, 0, 0.5], ["Cu", "18f", 0.2888, 0, 0], ["Cu", "18h", 0.1648, 0.8352, 0.1778]], "relaxed_in": "r²SCAN", "before_relaxation": {"source": "a calculated one from the Alexandria database", "space_group": "R-3m", "cell": {"a": 8.807, "c": 12.63}, "sites": [["Sr", "6c", 0, 0, 0.3427], ["Pd", "6c", 0, 0, 0.1042], ["Cu", "9d", 0.5, 0, 0.5], ["Cu", "18f", 0.2897, 0, 0], ["Cu", "18h", 0.165, 0.835, 0.1783]]}}, "notes_on_the_results": {"notes": ["No lower state came from starting with parallel spins."]}, "run_times": {"relaxation_and_ground_state": ["The learned potential PET-MAD, first guess at the structure, which DFT may not use (19 atoms): 12 s on 4 vCPUs (AMD EPYC).", "r²SCAN single point, 4 runs (19 atoms): from 11 s (112 k-points, light settings) to 46 s (50 k-points, spin-polarised) on 4 vCPUs, summing to 1.8 min.", "r²SCAN single point (19 atoms, 400 k-points): 24 s on 16 vCPUs (Intel Xeon).", "r²SCAN relaxation (19 atoms, 175 k-points, 5 steps): 32 s on 16 vCPUs (Intel Xeon).", "r²SCAN single point with band energies (19 atoms, 175 k-points, bands at 98 k-points): 40 s on 16 vCPUs (Intel Xeon).", "Together these used 34 vCPU-minutes."]}}